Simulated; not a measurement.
{"formula": "W2SeS3", "space_group": "P-6m2", "property": "Pockels effect", "method": {"name": "r²SCAN perturbation theory for χ⁽²⁾, the Raman tensors and the Born charges, and r²SCAN+rVV10 finite displacements for the vibrations at Γ, in a clamped cell at 0 K and at low optical frequency", "program": "The DFT code, with our own scripts for combining those by Veithen, Gonze and Ghosez's formula", "known_error": "In our tests on three crystals whose gaps in r²SCAN are under 1.5 eV, CdSe's r was 0.9 times the measured one, GaAs's 1.4 times, and CuCl's had the wrong sign."}, "notes": ["r is in Voigt's notation, with x along a and z along c. Symmetry gives the entries that aren't listed, and all change sign in the inverted crystal.", "Each largest value is over all polarisations of the light and directions of the field. The field's sense, which isn't given, is the one that makes r positive, and its parts' signs follow that.", "A field E changes the refractive index n by −n³rE/2.", "The values leave out spin–orbit coupling.", "The remaining notes are on the crystal's structure and ground state.", "With spin–orbit coupling a gap in r²SCAN+rVV10 is usually too narrow, so it needn't be nearer the real one than the gap without."], "caution": "The crystal's structure or ground state is in some doubt; see the notes after the results.", "values": {"largest_r_pm_per_V": 0.08, "largest_n3r_pm_per_V": 4.27, "largest_n3r_over_the_permittivity_along_the_field_pm_per_V": 0.32, "of_the_largest_r": {"light_polarised": "along a", "field": "at θ = 90° from z and φ = 90° from x", "electrons_part_pm_per_V": 0.09, "ions_part_pm_per_V": -0.01, "clamped_permittivity_along_the_field": 13.7, "vibrations_that_give_most": [{"frequency_cm-1": 253, "part_pm_per_V": -0.02, "kinetic_energy": "54% on Se and 46% on W"}, {"frequency_cm-1": 351, "part_pm_per_V": 0.02, "kinetic_energy": "74% on S and 26% on W"}]}, "of_the_largest_n3r_over_the_permittivity": {"light_polarised": "along a", "field": "at θ = 57° from z and φ = 90° from x", "refractive_index": 3.697, "r_pm_per_V": 0.07, "electrons_part_pm_per_V": 0.08, "ions_part_pm_per_V": -0.01, "clamped_permittivity_along_the_field": 11.4, "vibrations_that_give_most": [{"frequency_cm-1": 253, "part_pm_per_V": -0.02, "kinetic_energy": "54% on Se and 46% on W"}, {"frequency_cm-1": 351, "part_pm_per_V": 0.02, "kinetic_energy": "74% on S and 26% on W"}]}, "r_pm_per_V": {"r22": -0.08}, "electrons_parts_pm_per_V": {"r22": -0.09}, "ions_parts_pm_per_V": {"r22": 0.01}, "refractive_indices_for_light_polarised": {"across c": 3.697, "along c": 2.383}}, "structure": {"cell": {"a": 3.2, "c": 25.322}, "sites": [["W", "1a", 0, 0, 0], ["W", "1b", 0, 0, 0.5], ["W", "2h", "1/3", "2/3", 0.2457], ["Se", "2h", "1/3", "2/3", 0.4328], ["S", "2g", 0, 0, 0.1844], ["S", "2g", 0, 0, 0.307], ["S", "2h", "1/3", "2/3", 0.0613]], "relaxed_in": "r²SCAN+rVV10", "starting_structure": "a calculated one from the Alexandria database"}, "ground_state": {"method": "r²SCAN+rVV10", "program": "dft", "energy_above_hull_meV_per_atom": 10, "magnetic_order": "none"}, "notes_on_the_results": {"notes": ["The electrons' response keeps r²SCAN's own gap, which is about 1.3 eV on its k-mesh, though a mesh can miss the band edges. The cell is clamped, as above its acoustic resonances, so the part that a piezoelectric strain adds is left out.", "The product n³r is largest for about the same light and field as r.", "The remaining notes are on the crystal's structure and ground state.", "The crystal's relaxation began in space group P3m1 with 12 atoms in the primitive cell, and ended within 0.03 Å of the higher symmetry of space group P-6m2.", "At its size, the gap in r²SCAN+rVV10 is typically 20 to 40% too narrow, by our tests, and can be under half the real one."]}, "run_times": {"this_property": ["r²SCAN DFPT Raman tensors and χ⁽²⁾ with their ground state (12 atoms, 49 k-points, 338-point k-mesh for the density and further k-points of its own for the field's response): 2.7 min on 16 vCPUs (AMD EPYC).", "r²SCAN+rVV10 finite-difference Γ-point phonons with their ground state (12 atoms, 200 k-points): 1.9 min on 16 vCPUs (AMD EPYC).", "r²SCAN DFPT permittivity and Born charges with their ground state (12 atoms, 200 k-points, further k-points of its own for the field's response): 34 s on 16 vCPUs (AMD EPYC).", "Together these used 83 vCPU-minutes."]}}